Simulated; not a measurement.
{"formula": "Cu2NpBr6", "space_group": "P2_1/c", "property": "electric field gradients and quadrupole couplings", "method": {"name": "r²SCAN+U+rVV10 (U = 3 eV on Cu)", "program": "dft", "known_error": "In our tests on 74 crystals, none a known magnet or with a U, 83 quadrupole couplings lay typically 10% from the measured ones, but small ones can be far off, and in four salts with nearly degenerate d orbitals Fe's Mössbauer splittings were mostly 1.6 to 3 times too large."}, "notes": ["The gradients are for atoms at rest. Vzz is the tensor's principal value of largest size. A coupling is the size of eQVzz/h, for the isotope's tabulated quadrupole moment Q (Stone, IAEA, INDC(NDS)-0833, 2021). A site's number counts its element's sites in the structure's order.", "Spin–orbit coupling is left out, which can move the gradients at and beside Np. In our tests it moved some heavy elements' by next to nothing, and Bi's in Bi₂Se₃ by over half.", "The gradients are those of the magnetic state, whose order, uneven filling of the orbitals or slight distortion can give a site a gradient or an asymmetry that the structure's symmetry forbids. Where it makes a site's atoms differ, the largest is given. An NQR line leaves out the hyperfine field of that order, which would split it.", "The remaining notes are on the crystal's structure and ground state.", "A partly filled 5f shell has several states in r²SCAN, and a calculation can end in one that is up to 0.1 eV per atom above the lowest, with another gap and another ranking of the magnetic orders.", "The ground state's moments on neptunium are the spins alone, without the orbital moments that spin–orbit coupling brings. The real moments on neptunium, and their order, may be quite different, or they may vanish.", "r²SCAN puts the filled 5f levels of neptunium too high and the empty ones too low, so the real gap may be much wider than r²SCAN's, as it was by 1.5 to 2 eV in our tests of three dioxides.", "r²SCAN+U+rVV10 can choose the wrong magnetic order, or give one to a crystal that really has none."], "caution": "Some of these results are doubtful; see the notes after them.", "structure": {"cell": {"a": 6.55, "b": 6.719, "c": 13.373, "beta": 117.86}, "sites": [["Cu", "4e", 0.551, 0.0996, 0.1058], ["Np", "2a", 0, 0, 0], ["Br", "4e", 0.0582, 0.682, 0.3278], ["Br", "4e", 0.2529, 0.1738, 0.4947], ["Br", "4e", 0.4045, 0.6782, 0.6621]], "relaxed_in": "r²SCAN+U+rVV10 (U = 3 eV on Cu)", "starting_structure": "a calculated one from the Alexandria database"}, "values": {"sites": {"Cu": {"Vzz_1e21_V_per_m2": 7.74, "asymmetry": 0.16, "Vzz_axis": "at 83° to its shortest bond (to Br)", "isotope": "63Cu", "quadrupole_coupling_size_MHz": 41.1, "highest_NQR_line_MHz": 20.7}, "Np": {"Vzz_1e21_V_per_m2": null}, "Br1": {"Vzz_1e21_V_per_m2": -17.0, "asymmetry": 0.62, "isotope": "79Br", "quadrupole_coupling_size_MHz": 127, "highest_NQR_line_MHz": 67.4}, "Br2": {"Vzz_1e21_V_per_m2": -15.9, "asymmetry": 0.8, "isotope": "79Br", "quadrupole_coupling_size_MHz": 119, "highest_NQR_line_MHz": 65.6}, "Br3": {"Vzz_1e21_V_per_m2": -16.7, "asymmetry": 0.81, "isotope": "79Br", "quadrupole_coupling_size_MHz": 125, "highest_NQR_line_MHz": 69.0}}}, "ground_state": {"method": "r²SCAN+U+rVV10", "program": "dft", "energy_above_hull_meV_per_atom": 0, "magnetic_order": "antiferromagnetic"}, "notes_on_the_results": {"notes": ["In 10²¹ V/m², Vzz comes out as −3.46 (asymmetry 0.10) at Np. That isn't given as a value, since the f shell may be partly filled, and this calculation can't be relied on for which of its orbitals are filled.", "By Löwdin's projections, Cu's d orbitals hold 9.86 electrons, and dxy + dx²−y² − (dxz + dyz)/2 − dz² is −0.03, with z along the axis of Vzz. These counts move charge from anions to cations, so they compare only between sites with like neighbours, and to about 0.03 electron. A positive imbalance makes Vzz more positive, but uneven p orbitals, which aren't counted, often outweigh it.", "Where the asymmetry is near 1, Vzz's sign and axis say little.", "The remaining notes are on the crystal's structure and ground state.", "The crystal's relaxation moved far from the starting structure."]}, "run_times": {"this_property": ["r²SCAN+U+rVV10 single point with electric field gradients (36 atoms, 48 k-points, spin-polarised): 1.9 min on 16 vCPUs (AMD EPYC).", "r²SCAN+U+rVV10 single point (36 atoms, 48 k-points, spin-polarised): 1.8 min on 16 vCPUs (AMD EPYC).", "Together these used 59 vCPU-minutes."]}}